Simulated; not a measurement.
{"formula": "LaAu2O4", "space_group": "C2/c", "property": "lattice thermal conductivity", "of": {"temperature_K": 300}, "method": {"name": "the phonons' Boltzmann equation with three-phonon, four-phonon and isotope scattering but none by spins, and wave-like tunnelling between branches, on forces from r²SCAN", "program": "The DFT code, phono3py 4.13 and FourPhonon 1.3, with our own scripts for the force constants", "known_error": "In our test of r²SCAN near 300 K on 44 crystals that are bonded in three dimensions, it lay typically 13% above single crystals' measured values and 50% above polycrystals', and one in ten was off by a factor of 2. None of those was a metal or a magnet, or held hydrogen."}, "notes": ["The crystal is taken as perfectly ordered, and any mixing of its elements on one kind of site, as in a solid solution, would usually lower the conductivity, and greatly if their masses differ widely.", "The conductivity is a mean over directions, for the perfect lattice as it is at 0 K, whether or not that survives to this temperature.", "The force constants were fitted to the forces in 100 randomly displaced supercells, with Born charges found by perturbation theory with PBEsol+U, on the crystal as relaxed in that, with a U of 2.5 eV on Au.", "The forces are those of the antiferromagnetic state that was calculated, at 0 K. Heat that the spins carry is left out, and so is their scattering of phonons. That scattering would lower the lattice's part, above all where the spins are disordered. In our test at 300 K, MnF₂, MnO and MnTe, and NiO and Fe₂O₃ with a U, came out at 0.7 to 1.4 times their measured conductivities, but Cr₂O₃ at 3.4 times.", "The strongest bonds set the cubic forces' share, which says little of a loosely held atom.", "The carriers' medians are weighted by the heat that each mode carries, and that of the free path needn't be the product of the other two. These medians follow whichever modes still carry the heat, so more scattering can raise them.", "Branches are counted from the lowest at each wavevector.", "The phonons' mesh has 630 wavevectors, and a listed mode's share of the heat is that of all its equivalent wavevectors together. The modes nearest Γ also stand for the longer waves that the mesh misses, so their shares, and those of the lowest frequencies, depend on the mesh.", "Tunnelling between branches is in the conductivity, and is left out of the shares of the heat and of the medians.", "An element's sites are numbered in the order in which the structure lists them.", "The heat capacity and the diffusivity too are the vibrations' alone.", "Wavevectors q are in the reciprocal axes of the conventional cell.", "The values leave out spin–orbit coupling.", "The remaining notes are on the crystal's structure and ground state.", "r²SCAN can choose the wrong magnetic order, or give one to a crystal that really has none."], "caution": "The crystal's structure or ground state is in some doubt; see the notes after the results.", "values": {"conductivity_W_per_m_K": 7.9, "conductivity_by_axis_W_per_m_K": {"a": 8.4, "b": 8.3, "c": 8.3}, "principal_conductivities_W_per_m_K": [6.8, 8.3, 8.6], "isotopically_pure_conductivity_W_per_m_K": 7.9, "conductivity_in_100_nm_grains_W_per_m_K": 5.0, "conductivity_by_axis_within_one_100_nm_grain_W_per_m_K": {"a": 5.2, "b": 5.3, "c": 5.1}, "frequency_below_which_heat_is_carried_in_100_nm_grains_cm-1": {"50%": 62, "90%": 127}, "percent_of_heat_by_the_lowest_three_branches_in_100_nm_grains": 65, "lattice_thermal_diffusivity_mm2_per_s": 3.2, "isochoric_heat_capacity_MJ_per_m3_K": 2.45, "heat_carriers": {"median_free_path_nm": 47, "median_speed_km_per_s": 2.1, "median_lifetime_ps": 21, "percent_of_heat_capacity_that_carries_half_the_heat": 1.5}, "frequency_below_which_heat_is_carried_cm-1": {"50%": 50, "90%": 108}, "percent_of_heat_by_frequency_cm-1": {"0 to 20": 10, "20 to 40": 25, "40 to 60": 27, "60 to 80": 17, "80 to 100": 8, "100 to 120": 5, "120 to 140": 3, "over 140": 4}, "percent_of_heat_by_branch": {"1": 26, "2": 27, "3": 24, "4": 3, "5": 3, "6": 2, "7 to 42": 15}, "modes_that_carry_the_most_heat": [{"branch": 2, "at": "q = (1/7, 0, −1/9)", "equivalent_wavevectors": 2, "frequency_cm-1": 14, "speed_km_per_s": 2.2, "lifetime_ps": 330, "percent_of_heat": 2.3}, {"branch": 2, "at": "q = (0, 1/5, 0)", "equivalent_wavevectors": 2, "frequency_cm-1": 14, "speed_km_per_s": 2.2, "lifetime_ps": 270, "percent_of_heat": 2.1}, {"branch": 3, "at": "q = (1/7, 1/5, −1/9)", "equivalent_wavevectors": 4, "frequency_cm-1": 42, "speed_km_per_s": 4.4, "lifetime_ps": 36, "percent_of_heat": 1.9}, {"branch": 3, "at": "q = (1/7, 0, −1/9)", "equivalent_wavevectors": 2, "frequency_cm-1": 28, "speed_km_per_s": 4.3, "lifetime_ps": 65, "percent_of_heat": 1.8}, {"branch": 3, "at": "q = (0, 1/5, 0)", "equivalent_wavevectors": 2, "frequency_cm-1": 33, "speed_km_per_s": 4.9, "lifetime_ps": 43, "percent_of_heat": 1.6}, {"branch": 3, "at": "q = (1/7, 0, 0)", "equivalent_wavevectors": 2, "frequency_cm-1": 31, "speed_km_per_s": 4.1, "lifetime_ps": 54, "percent_of_heat": 1.6}, {"branch": 3, "at": "q = (1/7, 1/5, 0)", "equivalent_wavevectors": 4, "frequency_cm-1": 43, "speed_km_per_s": 4.2, "lifetime_ps": 27, "percent_of_heat": 1.4}, {"branch": 2, "at": "q = (1/7, 0, 0)", "equivalent_wavevectors": 2, "frequency_cm-1": 16, "speed_km_per_s": 2.6, "lifetime_ps": 110, "percent_of_heat": 1.4}], "heat_capacity_weighted_anharmonic_linewidth_percent_of_frequency": 2.0, "cubic_forces_at_classical_thermal_displacements_percent_of_harmonic": 17, "four_phonon_percent_of_heat_carrying_phonons_scattering": 5, "tunnelling_percent_of_conductivity": 4}, "structure": {"cell": {"a": 8.596, "b": 10.336, "c": 6.106, "beta": 133.32}, "sites": [["La", "4e", 0, 0.3755, 0.25], ["Au", "4a", 0, 0, 0], ["Au", "4c", 0.25, 0.25, 0], ["O", "8f", 0.1666, 0.1796, 0.2147], ["O", "8f", 0.1952, 0.4239, 0.0872]], "relaxed_in": "r²SCAN", "starting_structure": "a guess, made by putting other elements into another crystal's structure, and relaxing or resizing it with learned potentials"}, "ground_state": {"method": "r²SCAN", "program": "dft", "energy_above_hull_meV_per_atom": 56, "magnetic_order": "antiferromagnetic"}, "notes_on_the_results": {"notes": ["The direction of the lowest principal value lies 21° from the normal to a and b.", "The conductivity would be 5% higher without four-phonon scattering, and unchanged in the relaxation-time approximation.", "Our own correction for the longest sound waves, which phono3py's mesh samples poorly, gives 11% of the conductivity.", "The grains' walls are taken to scatter every phonon. The conductivity in grains includes 0.32 W/(m K) of tunnelling, which was calculated again with the walls' scattering added to the modes' widths. The values by axis within one grain include tunnelling.", "Tunnelling isn't calculated again for the mean values without four-phonon scattering and with one isotope of each element, but is held at 0.32 W/(m K).", "By the fitted force constants, the lowest optical mode at Γ is 91 cm⁻¹, with 92% of its kinetic energy on Au (67% on Au1 and 26% on Au2); and the lowest mode of the waves that double the cell, at q = (1/2, 1/2, 1/2), is 57 cm⁻¹, with 46% of its kinetic energy on La, 41% on Au (41% on Au1) and 12% on O. A mode can be low because its atoms are heavy, so these shares needn't show which atom is held most loosely.", "A separate calculation of its harmonic spectrum, by frozen waves, found no imaginary mode at its own wavevectors.", "The remaining notes are on the crystal's structure and ground state.", "Without a U, the gap in r²SCAN of a compound with moments on an open d shell can be several times too narrow."]}, "run_times": {"this_property": ["Drawing of randomly displaced supercells: 2 s on 4 vCPUs (AMD EPYC).", "r²SCAN single point, 104 runs (spin-polarised): from 17 s (42 atoms, 12 k-points) to 1.7 min (70 atoms, 12 k-points) on 16 vCPUs (Intel Xeon), summing to 79 min.", "PBEsol+U single point, 4 runs (14 atoms, spin-polarised): from 16 s (3×3×3 k-mesh, light settings) to 22 s (48 k-points) on 4 vCPUs (Intel Xeon), summing to 77 s.", "PBEsol+U single point, 2 runs (14 atoms, spin-polarised): 19 s (6×6×6 k-mesh) and 27 s (192 k-points) on 16 vCPUs (Intel Xeon).", "PBEsol+U search for the lowest filling of the orbitals, 2 runs (14 atoms, 16 k-points, spin-polarised, light settings): 12 to 17 s each on 4 vCPUs (Intel Xeon).", "PBEsol+U relaxation (14 atoms, 5×5×5 k-mesh, spin-polarised, 7 steps): 59 s on 16 vCPUs (Intel Xeon).", "PBEsol+U single point with band energies, 2 runs (14 atoms, 192 k-points, spin-polarised): 23 s (bands at 76 k-points) and 57 s (bands at 347 k-points) on 16 vCPUs (Intel Xeon).", "PBEsol+U DFPT permittivity and Born charges with their ground state (14 atoms, 192 k-points, further k-points of its own for the field's response, spin-polarised): 3.1 min on 16 vCPUs (Intel Xeon).", "phono3py and FourPhonon, phonon Boltzmann transport with three-phonon scattering and randomly sampled four-phonon processes, after a fit of force constants to given forces (14 atoms, 630 three-phonon q-points): 5.0 min on 16 vCPUs (Intel Xeon).", "Together these used 24 vCPU-hours."]}}